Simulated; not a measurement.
{"formula": "Ag2CuFeO4", "space_group": "P2/m", "property": "lattice thermal conductivity", "of": {"temperature_K": 300}, "method": {"name": "the phonons' Boltzmann equation with three-phonon, four-phonon and isotope scattering but none by spins, and wave-like tunnelling between branches, on forces from r²SCAN+U", "program": "The DFT code, phono3py 4.13 and FourPhonon 1.3, with our own scripts for the force constants", "known_error": "In our test of r²SCAN near 300 K on 44 crystals that are bonded in three dimensions, it lay typically 13% above single crystals' measured values and 50% above polycrystals', and one in ten was off by a factor of 2. None of those was a metal or a magnet, or held hydrogen."}, "notes": ["The conductivity is a mean over directions, for the perfect lattice as it is at 0 K, whether or not that survives to this temperature.", "The strongest bonds set the cubic forces' share, which says little of a loosely held atom.", "The carriers' medians are weighted by the heat that each mode carries, and that of the free path needn't be the product of the other two. These medians follow whichever modes still carry the heat, so more scattering can raise them.", "Branches are counted from the lowest at each wavevector.", "The phonons' mesh has 1,071 wavevectors, and a listed mode's share of the heat is that of all its equivalent wavevectors together. The modes nearest Γ also stand for the longer waves that the mesh misses, so their shares, and those of the lowest frequencies, depend on the mesh. The four-phonon rates are sampled at random, so the lifetime and share of a mode that is scattered mostly that way can be far off.", "Tunnelling between branches is in the conductivity, and is left out of the shares of the heat and of the medians.", "The grains' walls are taken to scatter every phonon. The values by axis within one grain include tunnelling.", "The crystal is taken as perfectly ordered, and any mixing of its elements on one kind of site, as in a solid solution, would usually lower the conductivity, and greatly if their masses differ widely.", "An element's sites are numbered in the order in which the structure lists them.", "The heat capacity and the diffusivity too are the vibrations' alone.", "Wavevectors q are in the reciprocal axes of the conventional cell.", "The remaining notes are on the crystal's structure and ground state.", "r²SCAN binds monovalent Cu in oxides too weakly against divalent Cu and the metal, by about 0.1 eV for each Cu atom in our test against measurement. So it makes Cu₂O unstable against CuO and Cu, though the real one is stable.", "r²SCAN+U can choose the wrong magnetic order, or give one to a crystal that really has none."], "caution": "Some of these results are doubtful; see the notes after them.", "values": {"conductivity_W_per_m_K": 23, "conductivity_by_axis_W_per_m_K": {"a": 18, "b": 19, "c": 31}, "principal_conductivities_W_per_m_K": [18, 19, 32], "isotopically_pure_conductivity_W_per_m_K": 23, "conductivity_in_100_nm_grains_W_per_m_K": 13, "conductivity_by_axis_within_one_100_nm_grain_W_per_m_K": {"a": 12, "b": 13, "c": 14}, "frequency_below_which_heat_is_carried_in_100_nm_grains_cm-1": {"50%": 116, "90%": 239}, "percent_of_heat_by_the_lowest_three_branches_in_100_nm_grains": 37, "lattice_thermal_diffusivity_mm2_per_s": 8.3, "isochoric_heat_capacity_MJ_per_m3_K": 2.78, "heat_carriers": {"median_free_path_nm": 54, "median_speed_km_per_s": 3.6, "median_lifetime_ps": 21, "percent_of_heat_capacity_that_carries_half_the_heat": 2.0}, "frequency_below_which_heat_is_carried_cm-1": {"50%": 69, "90%": 205}, "percent_of_heat_by_frequency_cm-1": {"0 to 50": 32, "50 to 100": 30, "100 to 150": 17, "150 to 200": 9, "200 to 250": 6, "250 to 300": 3, "over 300": 3}, "percent_of_heat_by_branch": {"1": 27, "2": 14, "3": 15, "4": 5, "5": 6, "6": 6, "7 to 24": 26}, "modes_that_carry_the_most_heat": [{"branch": 1, "at": "q = (1/9, 0, 0)", "equivalent_wavevectors": 2, "frequency_cm-1": 17, "speed_km_per_s": 5.6, "lifetime_ps": 250, "percent_of_heat": 5.2}, {"branch": 1, "at": "q = (1/9, 1/17, 0)", "equivalent_wavevectors": 4, "frequency_cm-1": 19, "speed_km_per_s": 5.1, "lifetime_ps": 180, "percent_of_heat": 5.1}, {"branch": 3, "at": "q = (0, 1/17, 1/7)", "equivalent_wavevectors": 4, "frequency_cm-1": 61, "speed_km_per_s": 7.1, "lifetime_ps": 47, "percent_of_heat": 2.6}, {"branch": 3, "at": "q = (0, 0, 1/7)", "equivalent_wavevectors": 2, "frequency_cm-1": 60, "speed_km_per_s": 7.6, "lifetime_ps": 55, "percent_of_heat": 2.2}, {"branch": 3, "at": "q = (1/9, 0, −1/7)", "equivalent_wavevectors": 2, "frequency_cm-1": 49, "speed_km_per_s": 6.1, "lifetime_ps": 80, "percent_of_heat": 2.0}, {"branch": 1, "at": "q = (1/9, 2/17, 0)", "equivalent_wavevectors": 4, "frequency_cm-1": 27, "speed_km_per_s": 4.0, "lifetime_ps": 88, "percent_of_heat": 1.2}, {"branch": 3, "at": "q = (1/9, 1/17, −1/7)", "equivalent_wavevectors": 4, "frequency_cm-1": 55, "speed_km_per_s": 4.4, "lifetime_ps": 51, "percent_of_heat": 1.1}, {"branch": 1, "at": "q = (2/9, 1/17, −1/7)", "equivalent_wavevectors": 4, "frequency_cm-1": 36, "speed_km_per_s": 4.8, "lifetime_ps": 49, "percent_of_heat": 1.0}], "heat_capacity_weighted_anharmonic_linewidth_percent_of_frequency": 1.2, "cubic_forces_at_classical_thermal_displacements_percent_of_harmonic": 18, "four_phonon_percent_of_heat_carrying_phonons_scattering": 16, "tunnelling_percent_of_conductivity": 1}, "structure": {"cell": {"a": 5.185, "b": 3.009, "c": 6.427, "beta": 105.42}, "sites": [["Ag", "1a", 0, 0, 0], ["Ag", "1e", 0.5, 0.5, 0], ["Cu", "1f", 0, 0.5, 0.5], ["Fe", "1g", 0.5, 0, 0.5], ["O", "2m", 0.1076, 0, 0.335], ["O", "2n", 0.3858, 0.5, 0.6654]], "relaxed_in": "r²SCAN+U (U = 2.5 eV on Fe)", "starting_structure": "a calculated one, made by putting other elements into a structure from the Materials Project or the Crystallography Open Database and relaxing it with the learned potential PET-OMat"}, "ground_state": {"method": "r²SCAN+U", "program": "dft", "energy_above_hull_meV_per_atom": 8, "magnetic_order": "antiferromagnetic"}, "notes_on_the_results": {"notes": ["The force constants were fitted to the forces in 46 randomly displaced supercells, without the long-range forces of Born charges, which couldn't be calculated.", "The direction of the lowest principal value lies 1° from a.", "The forces are those of the antiferromagnetic state that was calculated, at 0 K. Its spins or orbitals then have less symmetry than the crystal, so the fit averages the force constants over their domains, and misses the harmonic forces by 3.2%. Heat that the spins carry is left out, and so is their scattering of phonons. That scattering would lower the lattice's part, above all where the spins are disordered. In our test at 300 K, MnF₂, MnO and MnTe, and NiO and Fe₂O₃ with a U, came out at 0.7 to 1.4 times their measured conductivities, but Cr₂O₃ at 3.4 times.", "The conductivity would be 40% higher without four-phonon scattering, and 1% lower in the relaxation-time approximation. The rise without four-phonon scattering is more than those collisions' share suggests, partly since it rests on modes with little other scattering, which are sampled coarsely.", "Our own correction for the longest sound waves, which phono3py's mesh samples poorly, gives 10% of the conductivity.", "By the fitted force constants, the lowest optical mode at Γ is 82 cm⁻¹, moving the atoms mostly along b, with 96% of its kinetic energy on Ag (64% on Ag2 and 32% on Ag1); and the lowest mode of the waves that double the cell, at q = (0, 0, 1/2), is 35 cm⁻¹, moving the atoms mostly along a, with 36% of its kinetic energy on Cu, 33% on O (16% on O1 and 16% on O2) and 32% on Fe. Under 40 cm⁻¹ the fit can be off by tens of cm⁻¹, and can hide a weak instability. A mode can be low because its atoms are heavy, so these shares needn't show which atom is held most loosely.", "A separate calculation of its harmonic spectrum, by frozen waves, found no imaginary mode at its own wavevectors.", "The remaining notes are on the crystal's structure and ground state.", "In its magnetic order, a distortion shifts atoms by up to 0.01 Å, which is averaged out in the structure that is given.", "The crystal has moments on Cu, which has no U, and in our tests on such compounds the gap in r²SCAN+U was typically a third of HSE06's."]}, "run_times": {"this_property": ["Drawing of randomly displaced supercells: 2 s on 4 vCPUs (AMD EPYC).", "r²SCAN+U single point, 48 runs (spin-polarised): from 97 s (96 atoms, 12 k-points) to 10 min (160 atoms, 18 k-points) on 16 vCPUs (AMD EPYC), summing to 3.9 h.", "r²SCAN+U single point, 2 runs (160 atoms, 48 k-points, spin-polarised): 11 to 12 min each on 32 vCPUs (AMD EPYC).", "PBEsol+U single point, 7 runs (32 atoms, spin-polarised): from 18 s (24 k-points) to 2.0 min (252 k-points) on 16 vCPUs (AMD EPYC), summing to 4.9 min.", "PBEsol+U search for the lowest filling of the orbitals (32 atoms, 8 k-points, spin-polarised, light settings): 50 s on 4 vCPUs (AMD EPYC).", "PBEsol+U relaxation, 2 runs (32 atoms, spin-polarised): 72 s (120 k-points, 2 steps) and 2.9 min (108 k-points, 13 steps) on 16 vCPUs (AMD EPYC).", "PBEsol+U single point with band energies (32 atoms, 252 k-points, bands at 319 k-points, spin-polarised): 3.5 min on 16 vCPUs (AMD EPYC).", "phono3py and FourPhonon, phonon Boltzmann transport with three-phonon scattering and randomly sampled four-phonon processes, after a fit of force constants to given forces (8 atoms, 1,071 three-phonon q-points): 4.7 min on 16 vCPUs (AMD EPYC).", "Together these used 79 vCPU-hours."]}}